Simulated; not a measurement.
{"formula": "BaCeAuSe3", "space_group": "Cmcm", "property": "band gap", "method": {"name": "HSE06, without phonons or spin–orbit coupling", "program": "dft", "known_error": "We have no test on such magnets, and in our tests on 44 magnetic insulators of 3d metals HSE06 missed the measured gap by 0.7 eV on average."}, "notes": ["Whether the gap is direct is judged in the zone of the magnetic cell, which is twice as large as the crystal's primitive cell and folds its bands.", "Spin–orbit coupling, which is left out, splits a partly filled f shell, and may change this gap markedly.", "The remaining notes are on the crystal's structure and ground state.", "r²SCAN leaves the 4f electron of trivalent Ce at the Fermi level, which can make an insulator a metal. A partly filled 4f shell has several states in r²SCAN, and a calculation can end in one that is up to 0.1 eV per atom above the lowest.", "r²SCAN+rVV10 can choose the wrong magnetic order, or give one to a crystal that really has none."], "caution": "The crystal's structure or ground state is in some doubt; see the notes after the results.", "structure": {"cell": {"a": 4.314, "b": 14.122, "c": 10.953}, "sites": [["Ba", "4c", 0, 0.2495, 0.25], ["Ce", "4a", 0, 0, 0], ["Au", "4c", 0, 0.5342, 0.25], ["Se", "4c", 0, 0.9201, 0.25], ["Se", "8f", 0, 0.3579, 0.5574]], "relaxed_in": "r²SCAN+rVV10", "starting_structure": "a calculated one from the Open Quantum Materials Database"}, "values": {"band_gap_eV": 2.14, "gap_type": "indirect", "least_direct_gap_eV": 2.3, "band_gap_with_spin_orbit_eV": null}, "ground_state": {"method": "r²SCAN+rVV10", "program": "dft", "energy_above_hull_meV_per_atom": 0, "band_gap_eV": 0.83, "band_gap_with_spin_orbit_eV": 0.79, "magnetic_order": "antiferromagnetic", "kind_of_order_is_decided_in_this_method": false}, "notes_on_the_results": {"notes": ["HSE06 with spin–orbit coupling isn't set up here for magnets. The change that the coupling makes in r²SCAN+rVV10 would leave a gap of 2.10 eV, but what it does to this partly filled shell there needn't hold in HSE06.", "The remaining notes are on the crystal's structure and ground state.", "The magnetic order is undecided, since the states that were compared may fill their orbitals differently."]}, "run_times": {"this_property": ["HSE06 single point with band energies (24 atoms, 12 k-points, bands at 7 k-points, spin-polarised): 27 min on 32 vCPUs (Intel Xeon)."]}}